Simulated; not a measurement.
{"formula": "ZrV2O7", "space_group": "Pa-3", "property": "phonon spectrum", "method": {"name": "harmonic phonons by finite displacements in r²SCAN", "program": "The DFT code for the forces and phonopy 4.13 for the interpolation, with our own scripts for the force constants and sums", "known_error": "In our tests of r²SCAN on insulators without moments, the highest optical frequency at Γ, without any longitudinal shift, was typically 1.3% from the measured one (91 crystals) and the entropy at 298 K 1.2% (62), with nine in ten within about 6 and 4%, but one soft polar mode was 30% too low."}, "notes": ["The force constants are from frozen waves at 4 distinct wavevectors, on a superlattice that is at least 17 Å across.", "The LO–TO splitting is from Born charges and ε∞ found by perturbation theory with r²SCAN.", "The sums over the modes are given whether or not the crystal survives to each temperature, and leave out anharmonicity and thermal expansion.", "An instability between the calculated wavevectors could be missed, as could a weak one to a uniform strain.", "The Debye temperature is that of a Debye spectrum with the same mean frequency, and can lie far from the usual one, which rests on the sound waves.", "The dispersion's lines are in the reciprocal axes of the conventional cell, and run from Γ up to the wave that doubles the primitive cell. A point with * is interpolated, which is least sure for the lowest branches, and can make a real mode imaginary. At ζ = 0 the longitudinal modes have their shift for that direction. Only the lowest and the highest modes are listed, and … stands for the rest.", "The remaining notes are on the crystal's structure and ground state.", "In our tests on thirteen oxides of pentavalent V, the gap in r²SCAN was from 13% narrower than the measured one to 30% wider, and more often wider."], "caution": "Some of these results are doubtful; see the notes after them.", "values": {"has_imaginary_modes": null, "highest_frequency_cm-1": 1047, "optical_frequencies_at_gamma_cm-1": [50, 50, 52, 52, 52, 55, 71, 71, 71, 90, 90, 90, 90, 105, 105, 105, 106, 106, 124, 124, 124, 145, 145, 145, 166, 166, 166, 187, 199, 199, 208, 208, 208, 212, 212, 212, 229, 229, 229, 229, 230, 230, 236, 236, 236, 240, 243, 243, 243, 255, 255, 262, 262, 262, 269, 269, 269, 303, 303, 303, 307, 307, 307, 308, 308, 352, 352, 352, 358, 358, 358, 358, 363, 363, 363, 364, 375, 375, 375, 377, 377, 377, 395, 395, 395, 501, 507, 507, 507, 730, 732, 732, 732, 793, 793, 793, 795, 795, 800, 800, 805, 805, 805, 808, 808, 808, 980, 980, 980, 992, 998, 998, 998, 1019, 1046, 1046, 1046], "frequencies_at_zone_boundary_cm-1": {"R": [9, 9, 9, 9, 67, 67, 67, 67, 72, 72, 72, 72, 87, 87, 87, 87, 104, 104, 104, 104, 128, 128, 128, 128, 171, 171, 171, 171, 193, 193, 193, 193, 210, 210, 210, 210, 215, 215, 215, 215, 218, 218, 218, 218, 241, 241, 241, 241, 241, 241, 241, 241, 242, 242, 242, 242, 283, 283, 283, 283, 302, 302, 302, 302, 321, 321, 321, 321, 360, 360, 360, 360, 360, 360, 360, 360, 360, 360, 360, 360, 370, 370, 370, 370, 404, 404, 404, 404, 513, 513, 513, 513, 745, 745, 745, 745, 799, 799, 799, 799, 803, 803, 803, 803, 804, 804, 804, 804, 980, 980, 980, 980, 998, 998, 998, 998, 1046, 1046, 1046, 1046], "M": [26, 26, 26, 26, 54, 54, 54, 54, 69, 69, 69, 69, 100, 100, 100, 100, 115, 115, 115, 115, 142, 142, 142, 142, 153, 153, 153, 153, 183, 183, 183, 183, 200, 200, 200, 200, 215, 215, 215, 215, 225, 225, 225, 225, 237, 237, 237, 237, 242, 242, 242, 242, 254, 254, 254, 254, 274, 274, 274, 274, 307, 307, 307, 307, 318, 318, 318, 318, 347, 347, 347, 347, 367, 367, 367, 367, 370, 370, 370, 370, 373, 373, 373, 373, 399, 399, 399, 399, 508, 508, 508, 508, 743, 743, 743, 743, 797, 797, 797, 797, 802, 802, 802, 802, 805, 805, 805, 805, 980, 980, 980, 980, 1000, 1000, 1000, 1000, 1045, 1045, 1045, 1045], "X": [36, 36, 43, 43, 56, 56, 61, 61, 70, 70, 76, 76, 84, 84, 94, 94, 102, 102, 116, 116, 126, 126, 131, 131, 155, 155, 170, 170, 175, 175, 184, 184, 195, 195, 212, 212, 213, 213, 217, 217, 225, 225, 230, 230, 231, 231, 232, 232, 242, 242, 244, 244, 257, 257, 258, 258, 270, 270, 273, 273, 306, 306, 310, 310, 311, 311, 312, 312, 358, 358, 359, 359, 365, 365, 365, 365, 367, 367, 368, 368, 372, 372, 373, 373, 394, 394, 398, 398, 505, 505, 507, 507, 739, 739, 740, 740, 794, 794, 796, 796, 800, 800, 803, 803, 806, 806, 807, 807, 979, 979, 983, 983, 995, 995, 1006, 1006, 1041, 1041, 1047, 1047]}, "dispersion_cm-1": {"(ζ, 0, 0)": {"ζ = 0": [0, 0, 0, 50, 50, 52, 52, 53, 55, 71, 71, 73, 90, 90, 90, 93, 105, 105, 105, 106, 106, 124, 124, 126, 145, 145, 145, "…", 992, 998, 998, 1019, 1028, 1046, 1046, 1046], "ζ = 1/4*": [21, 26, 44, 50, 51, 56, 57, 59, 61, 70, 70, 72, 81, 89, 91, "…", 1014, 1033, 1045, 1047, 1047], "ζ = 1/2": [36, 36, 43, 43, 56, 56, 61, 61, 70, 70, 76, 76, 84, 84, 94, 94, 102, 102, 116, 116, 126, 126, 131, 131, 155, 155, 170, 170, 175, 175, "…", 983, 983, 995, 995, 1006, 1006, 1041, 1041, 1047, 1047]}, "(ζ, ζ, 0)": {"ζ = 0": [0, 0, 0, 50, 50, 52, 52, 53, 55, 71, 71, 73, 90, 90, 90, 93, 105, 105, 105, 106, 106, 124, 124, 126, 145, 145, 145, "…", 992, 998, 998, 1019, 1028, 1046, 1046, 1046], "ζ = 1/4*": [18, 21, 34, 44, 46, 54, 56, 58, 68, 69, 76, 83, 83, 91, 98, "…", 1010, 1036, 1045, 1046, 1047], "ζ = 1/2": [26, 26, 26, 26, 54, 54, 54, 54, 69, 69, 69, 69, 100, 100, 100, 100, 115, 115, 115, 115, 142, 142, 142, 142, 153, 153, 153, 153, 183, 183, 183, 183, 200, 200, 200, 200, 215, 215, 215, 215, 225, 225, 225, 225, 237, 237, 237, 237, 242, 242, 242, 242, 254, 254, 254, 254, 274, 274, 274, 274, "…", 802, 802, 802, 802, 805, 805, 805, 805, 980, 980, 980, 980, 1000, 1000, 1000, 1000, 1045, 1045, 1045, 1045]}, "(ζ, ζ, ζ)": {"ζ = 0": [0, 0, 0, 50, 50, 52, 52, 53, 55, 71, 71, 73, 90, 90, 90, 93, 105, 105, 105, 106, 106, 124, 124, 126, 145, 145, 145, "…", 992, 998, 998, 1019, 1028, 1046, 1046, 1046], "ζ = 1/4*": [26, 26, 31, 43, 45, 45, 51, 55, 55, 63, 83, 83, 93, 93, 99, 104, 104, 104, 116, 127, 127, 136, 136, "…", 999, 999, 1007, 1038, 1046, 1046, 1047], "ζ = 1/2": [9, 9, 9, 9, 67, 67, 67, 67, 72, 72, 72, 72, 87, 87, 87, 87, 104, 104, 104, 104, 128, 128, 128, 128, 171, 171, 171, 171, 193, 193, 193, 193, 210, 210, 210, 210, 215, 215, 215, 215, 218, 218, 218, 218, 241, 241, 241, 241, 241, 241, 241, 241, 242, 242, 242, 242, 283, 283, 283, 283, "…", 803, 803, 803, 803, 804, 804, 804, 804, 980, 980, 980, 980, 998, 998, 998, 998, 1046, 1046, 1046, 1046]}}, "density_of_states": {"bin_width_cm-1": 100, "percent_of_modes": [13, 15, 22, 22, 1, 3, 0, 7, 6, 5, 5]}, "mean_frequency_cm-1": 388, "mean_frequency_by_element_cm-1": {"Zr": 204, "V": 432, "O": 402}, "debye_temperature_of_the_mean_frequency_K": 744, "widest_gap_cm-1": 217, "branch_groups": [{"branches": 68, "range_cm-1": [0, 321], "kinetic_energy_percent": {"O": 71, "Zr": 16, "V": 13}}, {"branches": 16, "range_cm-1": [344, 377], "kinetic_energy_percent": {"O": 71, "V": 24}}, {"branches": 4, "range_cm-1": [393, 404], "kinetic_energy_percent": {"O": 57, "V": 39}}, {"branches": 4, "range_cm-1": [501, 513], "kinetic_energy_percent": {"V": 76, "O": 21}}, {"branches": 4, "range_cm-1": [730, 747], "kinetic_energy_percent": {"O": 75, "V": 25}}, {"branches": 12, "range_cm-1": [793, 808], "kinetic_energy_percent": {"O": 64, "V": 35}}, {"branches": 8, "range_cm-1": [979, 1019], "kinetic_energy_percent": {"O": 94}}, {"branches": 4, "range_cm-1": [1028, 1047], "kinetic_energy_percent": {"O": 80, "V": 20}}], "zero_point_energy_meV_per_atom": 72.2, "vibrational_free_energy_meV_per_atom": {"50 K": 72, "100 K": 69, "200 K": 58, "298 K": 39, "600 K": -54, "1000 K": -231}, "vibrational_entropy_J_per_K_mol_atoms": {"50 K": 2.6, "100 K": 6.8, "200 K": 15.1, "298 K": 21.8, "600 K": 36.3, "1000 K": 48.3}, "isochoric_heat_capacity_J_per_K_mol_atoms": {"50 K": 3.9, "100 K": 8.8, "200 K": 15.1, "298 K": 18.4, "600 K": 22.6, "1000 K": 24.0}, "isochoric_specific_heat_at_298_K_J_per_g_K": 0.603, "mean_on_site_force_constant_N_per_m": {"Zr": 305, "V": 795, "O": 243}, "rms_displacement_along_one_axis_at_298_K_Å": null, "rms_displacement_along_one_axis_at_0_K_Å": null}, "measured": ["Measured: highest zone-centre phonon 1023 cm⁻¹ (powder, 295 K, Raman)."], "structure": {"cell": {"a": 8.914}, "sites": [["Zr", "4a", 0, 0, 0], ["V", "8c", 0.3858, 0.3858, 0.3858], ["O", "4b", 0.5, 0.5, 0.5], ["O", "24d", 0.0636, 0.7051, 0.4082]], "relaxed_in": "r²SCAN", "starting_structure": "a calculated one from the Materials Project"}, "ground_state": {"method": "r²SCAN", "program": "dft", "energy_above_hull_meV_per_atom": 0, "magnetic_order": "none"}, "notes_on_the_results": {"notes": ["The mode of 9 cm⁻¹ at R is within the calculation's noise of zero, and so might be imaginary.", "The optical frequencies at Γ are without the shift of the longitudinal modes, which takes none above the highest.", "The zone's boundary is listed only where a wave doubles the cell. The softest mode there has 79% of its kinetic energy on O and 21% on V. O moves furthest.", "A mode at Γ or on the zone's boundary is too soft, beside the calculation's noise, to be sure of its frequency or that it's real, so the displacements are unsettled and may be far off, and the sums at 50 to 200 K are less sure than the rest."]}, "run_times": {"this_property": ["r²SCAN single point (40 atoms, 32 k-points): 30 s on 4 vCPUs (AMD EPYC).", "r²SCAN single point, 47 runs: from 26 s (40 atoms, 32 k-points) to 73 s (80 atoms, 16 k-points) on 16 vCPUs (AMD EPYC), summing to 34 min.", "r²SCAN DFPT permittivity and Born charges with their ground state (40 atoms, 3×3×3 k-mesh, further k-points of its own for the field's response): 28 s on 16 vCPUs (AMD EPYC).", "phonopy, phonon spectrum and thermal properties from given force constants (40 atoms): 7 s on 4 vCPUs (Intel Xeon).", "phonopy, phonon density of states from given force constants (40 atoms): 2 s on 4 vCPUs (Intel Xeon).", "phonopy, phonon dispersion from given force constants (40 atoms): 2 s on 4 vCPUs (Intel Xeon).", "Together these used 9.2 vCPU-hours."]}}